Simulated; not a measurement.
{"formula": "MgB12C2", "space_group": "Imma", "property": "electronic permittivity and Born charges", "method": {"name": "HSE06 perturbation theory, with the ions held, on the structure from r²SCAN", "program": "dft", "known_error": "In our tests of HSE06 on 19 crystals without moments, the electronic permittivity was typically 2% from the measured one, and at worst 35% too low."}, "notes": ["Those differ slightly, which adds to the error of any difference between the runs, and can by itself fail a check.", "The indices and the reflectance, at normal incidence, hold well below the gap and above the vibrations, and the polarisability is by Clausius and Mossotti's relation. A single permittivity is a mean over directions, and the single index and the reflectance follow from the mean electronic permittivity. The principal indices are listed lowest first, and the birefringence is their spread.", "Tensors have x along a and y in the plane of a and b, and a Born tensor is that of the atom at its site's listed position, with a row for each direction of the field. An element's sites are numbered in the structure's order.", "The structure's stability wasn't tested in HSE06.", "The remaining notes are on the crystal's structure and ground state.", "The gap in r²SCAN is typically 20 to 30% too narrow, by our tests."], "caution": "Some of these results are doubtful; see the notes after them.", "values": {"electronic_permittivity": 7.08, "refractive_index": 2.66, "principal_refractive_indices": [2.611, 2.655, 2.715], "birefringence": 0.104, "reflectance_below_the_gap": 0.206, "electronic_polarisability_Å3_per_formula_unit": 17.4, "electronic_permittivity_tensor": [[7.05, 0, 0], [0, 6.82, 0], [0, 0, 7.37]], "born_charges_e": [{"site": "Mg", "mean": 2.81, "tensor": [[2.56, 0, 0], [0, 3.04, 0], [0, 0, 2.82]]}, {"site": "B1", "mean": 0.32, "tensor": [[-0.14, 0, 0], [0, 0.22, 0.47], [0, 0.52, 0.88]]}, {"site": "B2", "mean": -0.34, "tensor": [[-0.46, 0, 0], [0, 0.02, -0.06], [0, 0.12, -0.57]]}, {"site": "B3", "mean": -0.36, "tensor": [[-0.28, -0.06, -0.29], [-0.11, -0.63, -0.03], [-0.19, 0.05, -0.17]]}, {"site": "B4", "mean": 0.17, "tensor": [[0.54, -0.37, 0.34], [-0.38, -0.01, -0.09], [0.43, -0.21, -0.01]]}, {"site": "C", "mean": -1.01, "tensor": [[-1.22, 0, 0], [0, -0.46, -0.05], [0, -0.2, -1.36]]}]}, "structure": {"cell": {"a": 5.603, "b": 9.802, "c": 7.916}, "sites": [["Mg", "4e", 0, 0.25, 0.1379], ["B", "8h", 0, 0.0936, 0.6814], ["B", "8h", 0, 0.1671, 0.4794], ["B", "16j", 0.1615, 0.0641, 0.3396], ["B", "16j", 0.2396, 0.085, 0.948], ["C", "8h", 0, 0.1619, 0.871]], "relaxed_in": "r²SCAN", "starting_structure": "a calculated one from the Materials Project"}, "ground_state": {"method": "r²SCAN", "program": "dft", "energy_above_hull_meV_per_atom": 0, "magnetic_order": "none"}, "notes_on_the_results": {"notes": ["The field's k-mesh was a little too coarse. So HSE06's response is corrected by two thirds of the change that r²SCAN shows from that mesh to a converged one, since HSE06's electronic permittivity changed by about that share in our tests. Uncorrected, the mean electronic permittivity is 6.94."]}, "run_times": {"this_property": ["HSE06 single point (30 atoms, 24 k-points): 12 s on 16 vCPUs (AMD EPYC).", "HSE06 DFPT permittivity and Born charges with their ground state (30 atoms, 24 k-points): 29 min on 16 vCPUs (AMD EPYC).", "r²SCAN DFPT permittivity and Born charges with their ground state (30 atoms, 24 k-points): 42 s on 16 vCPUs (AMD EPYC).", "r²SCAN DFPT permittivity and Born charges with their ground state (30 atoms, 75 k-points, 75-point k-mesh for the density and further k-points of its own for the field's response): 19 s on 16 vCPUs (AMD EPYC).", "Together these used 8.0 vCPU-hours."]}}